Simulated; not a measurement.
{"formula": "C7H6N4Zn", "space_group": "C2/c", "property": "band gap", "method": {"name": "HSE06, without phonons or spin–orbit coupling, but for the values that name the coupling", "program": "dft"}, "notes": ["HSE06's band edges were sought on its k-mesh, at points where the ground state's bands lie at or near their edges, and where its own levels pointed to a narrower gap. So a place that symmetry doesn't fix is usually taken from those bands, and is only rough.", "Coordinates of k are in the reciprocal axes of the conventional cell."], "values": {"band_gap_eV": 5.19, "gap_type": "indirect, but nearly direct", "valence_top_at": "near k = (0.44, 0.93, −0.38)", "conduction_bottom_at": "zone-boundary point k = (0, 1, 0)", "least_direct_gap_eV": 5.21, "least_direct_gap_at": "zone-boundary point k = (0, 1, 0)", "band_gap_with_spin_orbit_eV": 5.19}, "structure": {"cell": {"a": 9.575, "b": 14.187, "c": 7.054, "beta": 118.6}, "sites": [["Zn", "4e", 0, 0.0217, 0.25], ["C", "4e", 0, 0.7179, 0.25], ["C", "8f", 0.1469, 0.3407, 0.8223], ["C", "8f", 0.2166, 0.4009, 0.9999], ["C", "8f", 0.2445, 0.3495, 0.7278], ["N", "8f", 0.1353, 0.0904, 0.1579], ["N", "8f", 0.1538, 0.0582, 0.9901], ["H", "8f", 0.0128, 0.2358, 0.8813], ["H", "8f", 0.1804, 0.4171, 0.12], ["H", "8f", 0.2337, 0.317, 0.5827]], "relaxed_in": "r²SCAN+rVV10", "starting_structure": "a measured one from the Crystallography Open Database"}, "ground_state": {"method": "r²SCAN+rVV10", "program": "dft", "energy_above_hull_meV_per_atom": 208, "band_gap_eV": 4.34, "magnetic_order": "none"}, "notes_on_the_results": {"notes": ["Spin–orbit coupling doesn't change the gap in r²SCAN on this structure, and so is taken not to change HSE06's."], "on_the_method": {"known_error": "In our tests on crystals other than halides to which it gave 4 to 6 eV, HSE06 missed 14 measured band gaps by 0.4 eV on average, nearly always too narrow, and 28 edges of absorption by as much, either way."}}, "run_times": {"this_property": ["HSE06 single point with band energies (36 atoms, 16 k-points, bands at 3 k-points): 26 s on 16 vCPUs (AMD EPYC).", "r²SCAN single point (36 atoms, 24 k-points): 14 s on 4 vCPUs (AMD EPYC).", "r²SCAN single point (36 atoms, 96 k-points): 9 s on 16 vCPUs (AMD EPYC).", "r²SCAN single point with band energies, 2 runs (36 atoms, 24 k-points): 8 s (bands at 28 k-points) and 24 s (bands at 66 k-points) on 16 vCPUs.", "r²SCAN+SOC single point with band energies (36 atoms, 24 k-points, with a search for the band edges over many further k-points): 23 s on 16 vCPUs (AMD EPYC).", "Together these used 25 vCPU-minutes.", "Of these, the runs added for a study of the band edges with spin–orbit coupling (methods run: r²SCAN, r²SCAN+SOC) used 18 vCPU-minutes.", "A calculation may also rest on runs that weren't added for it."]}}